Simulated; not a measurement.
{"formula": "Ta9VO25", "space_group": "I-4", "property": "Pockels effect", "method": {"name": "r²SCAN perturbation theory for χ⁽²⁾, the Raman tensors, the Born charges and the vibrations at Γ, in a clamped cell at 0 K and at low optical frequency", "program": "The DFT code, with our own scripts for combining those by Veithen, Gonze and Ghosez's formula", "known_error": "In our tests on ten bulk crystals with gaps over 1.5 eV in r²SCAN, a main entry was typically 16% from the measured one and 0.6 to 1.3 times it, but three or four times off against films of AlN and GaN, and other entries were rougher."}, "notes": ["r is in Voigt's notation, with x, y and z along a, b and c. Symmetry gives the entries that aren't listed, and all change sign in the inverted crystal.", "Each largest value is over all polarisations of the light and directions of the field. The field's sense, which isn't given, is the one that makes r positive, and its parts' signs follow that.", "A field E changes the refractive index n by −n³rE/2.", "The values leave out spin–orbit coupling.", "The remaining notes are on the crystal's structure and ground state.", "In our tests on thirteen oxides of pentavalent V, the gap in r²SCAN was from 13% narrower than the measured one to 30% wider, and more often wider."], "structure": {"cell": {"a": 15.733, "c": 3.828}, "sites": [["Ta", "2a", 0, 0, 0], ["Ta", "8g", 0.1033, 0.2201, 0.9982], ["Ta", "8g", 0.1184, 0.6764, 0.997], ["V", "2c", 0, 0.5, 0.25], ["O", "2b", 0, 0, 0.5], ["O", "8g", 0.0113, 0.7211, 0.9953], ["O", "8g", 0.0521, 0.1157, 0], ["O", "8g", 0.0562, 0.4274, 0.4887], ["O", "8g", 0.1128, 0.2524, 0.4973], ["O", "8g", 0.1475, 0.6585, 0.5023], ["O", "8g", 0.1766, 0.7833, 0.0066]], "relaxed_in": "r²SCAN", "starting_structure": "a calculated one from the Materials Project"}, "values": {"largest_r_pm_per_V": 0.66, "largest_n3r_pm_per_V": 6.74, "largest_n3r_over_the_permittivity_along_the_field_pm_per_V": 0.19, "of_the_largest_r": {"light_polarised": "at θ = 48° from z and φ = 31° from x", "field": "at θ = 72° from z and φ = −26° from x", "electrons_part_pm_per_V": 0.11, "ions_part_pm_per_V": 0.56, "clamped_permittivity_along_the_field": 36.8, "vibrations_that_give_most": [{"frequency_cm-1": 169, "part_pm_per_V": 0.37, "kinetic_energy": "48% on Ta and 46% on O"}, {"frequency_cm-1": 210, "part_pm_per_V": 0.36, "kinetic_energy": "94% on O"}]}, "of_the_largest_n3r_over_the_permittivity": {"light_polarised": "at θ = 48° from z and φ = 27° from x", "field": "at θ = 82° from z and φ = −21° from x", "refractive_index": 2.163, "r_pm_per_V": 0.65, "electrons_part_pm_per_V": 0.09, "ions_part_pm_per_V": 0.57, "clamped_permittivity_along_the_field": 35.2, "vibrations_that_give_most": [{"frequency_cm-1": 169, "part_pm_per_V": 0.39, "kinetic_energy": "48% on Ta and 46% on O"}, {"frequency_cm-1": 210, "part_pm_per_V": 0.38, "kinetic_energy": "94% on O"}]}, "r_pm_per_V": {"r51": 0.63, "r63": 0.33, "r13": 0.17, "r41": 0.06}, "electrons_parts_pm_per_V": {"r51": 0.05, "r63": 0.21, "r13": 0.05, "r41": 0.23}, "ions_parts_pm_per_V": {"r51": 0.58, "r63": 0.12, "r13": 0.12, "r41": -0.16}, "refractive_indices_for_light_polarised": {"across c": 2.203, "along c": 2.117}}, "ground_state": {"method": "r²SCAN", "program": "dft", "energy_above_hull_meV_per_atom": 0, "magnetic_order": "none"}, "notes_on_the_results": {"notes": ["The electrons' response keeps r²SCAN's own gap, which is about 3.1 eV on its k-mesh, though a mesh can miss the band edges. The cell is clamped, as above its acoustic resonances, so the part that a piezoelectric strain adds is left out.", "The product n³r is largest for about the same light and field as r."]}, "run_times": {"this_property": ["r²SCAN DFPT Raman tensors and χ⁽²⁾ with their ground state (35 atoms, 10 k-points, 80-point k-mesh for the field's response in a reduced basis): 82 min on 32 vCPUs (AMD EPYC).", "r²SCAN DFPT Γ-point phonons, permittivity and Born charges with their ground state (35 atoms, 24 k-points, 160-point k-mesh for the field's response in a reduced basis): 72 min on 16 vCPUs (AMD EPYC).", "Together these used 63 vCPU-hours."]}}